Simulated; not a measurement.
{"formula": "NaSnMoF6", "space_group": "P-31c", "property": "magnetic ground state among collinear orders", "method": {"name": "r²SCAN+U (U = 2.7 eV on Mo)", "program": "dft", "known_error": "On oxides and halides with a U in our tests, it told rightly whether a magnet has a net moment or is an antiferromagnet in 158 of 184, missed measured ordered moments by 0.3 μB on average, and gave an order to 10 of 11 that really have none. Its competing phases and elements may have used any of our builds. Put on one zero, their energies agreed within 0.13 meV per atom in nine of ten, but about one magnetic run in fifty ended in another state."}, "notes": ["The moments are spins alone, and a site's is that within a sphere whose radius is about 0.4 of its atom's shortest bond. That holds only a third to three quarters of a 4d or 5d ion's spin.", "The values with spin–orbit coupling rest on a further run, with no atom moved and the spins started along c. All the others leave it out.", "The gap in r²SCAN+U may be too narrow, but a U on Mo or W can also open a gap in a crystal that is really a metal."], "caution": "Some of these results are doubtful; see the notes after them.", "values": {"magnetic_order": "ferromagnetic", "kind_of_order_is_decided_in_this_method": false, "net_moment_μB_per_formula_unit": 3.0, "magnetisation_T": 0.25, "site_moments_μB": {"Mo": 1.76}, "with_spin_orbit": {"sizes_of_spin_moments_μB": {"Mo": 1.76}, "net_spin_moment_μB_per_formula_unit": 3.0}, "without_it_on_the_same_k_points": {"sizes_of_spin_moments_μB": {"Mo": 1.76}, "net_spin_moment_μB_per_formula_unit": 3.0}, "list_of_orders": [{"order": "parallel spins", "energy_meV_per_magnetic_atom": 0}, {"order": "spins opposed in none of the Mo–Mo pairs at 5.72 Å and half at 5.92 Å", "energy_meV_per_magnetic_atom": 0.1}, {"order": "spins opposed in 2/3 of the Mo–Mo pairs at 5.72 Å and 2/3 at 5.92 Å", "energy_meV_per_magnetic_atom": 0.2}, {"order": "spins opposed in none of the Mo–Mo pairs at 5.72 Å and all at 5.92 Å", "energy_meV_per_magnetic_atom": 0.3}]}, "structure": {"cell": {"a": 5.719, "c": 9.827}, "sites": [["Na", "2c", "1/3", "2/3", 0.25], ["Sn", "2b", 0, 0, 0], ["Mo", "2d", "2/3", "1/3", 0.25], ["F", "12i", 0.027, 0.3637, 0.636]], "relaxed_in": "r²SCAN+U (U = 2.7 eV on Mo)", "starting_structure": "a calculated one from the Alexandria database"}, "ground_state": {"method": "r²SCAN+U", "program": "dft", "energy_above_hull_meV_per_atom": 53}, "notes_on_the_results": {"notes": ["By their coarse meshes of k-points, the list's energies can be several meV off.", "The lowest orders that were compared lie within 1 meV per magnetic atom of each other, so in this method the crystal would order only below about 10 K, if at all, unless other pairs of spins couple more strongly.", "The magnetic order is undecided, since the lowest states are too close to rank with confidence. One of them has opposed spins and no net moment, and the values are for another.", "This is the lowest state found from seven collinear starts. The list's distances and energies, per Mo, are from rougher runs with fewer k-points, on the structure relaxed from parallel spins. The gap depends on the order: in r²SCAN+U and on the same k-points, another state, with opposed spins and no net moment, has a gap that is 0.26 eV wider. The list leaves out further states, from +0.3 up."]}}